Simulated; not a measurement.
{"formula": "Mg4Se3S", "space_group": "R3m", "property": "phonon spectrum", "method": {"name": "harmonic phonons by finite displacements in r²SCAN+rVV10", "program": "The DFT code for the forces and phonopy 4.13 for the dynamical matrices, with our own scripts for the force constants, their interpolation and the sums", "known_error": "In our tests of r²SCAN on insulators without moments, the highest optical frequency at Γ, without any longitudinal shift, was typically 1.3% from the measured one (91 crystals) and the entropy at 298 K 1.2% (62), with nine in ten within about 6 and 4%, but one soft polar mode was 30% too low. Those tests had phonopy's usual interpolation, and not this one, which hasn't been tested against measurement. It's least sure for the softest sound waves, which it can make too stiff or too soft, and so for the displacements, above all in layers, chains or molecules."}, "notes": ["The force constants are from frozen waves at 4 distinct wavevectors, on a superlattice that is at least 8 Å across.", "The LO–TO splitting is from Born charges and ε∞ found by perturbation theory with r²SCAN.", "The optical frequencies at Γ are without the shift of the longitudinal modes.", "On a superlattice under 10 Å across the displacements may be off by 5% or more, since it has few of the long waves on which they rest.", "The sums over the modes are given whether or not the crystal survives to each temperature, and leave out anharmonicity and thermal expansion.", "An instability between the calculated wavevectors could be missed, as could a weak one to a uniform strain.", "The Debye temperature is that of a Debye spectrum with the same mean frequency, and can lie far from the usual one, which rests on the sound waves.", "Wavevectors q are in the reciprocal axes of the conventional cell.", "The remaining notes are on the crystal's structure and ground state.", "The gap in r²SCAN+rVV10 is typically 20 to 30% too narrow, by our tests."], "caution": "The crystal's structure or ground state is in some doubt; see the notes after the results.", "values": {"has_imaginary_modes": false, "highest_frequency_cm-1": 396, "optical_frequencies_at_gamma_cm-1": [44, 44, 46, 46, 70, 70, 118, 133, 202, 281, 281, 282, 282, 283, 283, 288, 306, 306, 318, 335, 375], "highest_longitudinal_frequency_at_gamma_cm-1": 396, "frequencies_at_zone_boundary_cm-1": {"q = (0, 0, 3/2)": [26, 26, 27, 27, 52, 52, 63, 70, 70, 70, 158, 196, 281, 281, 282, 282, 283, 283, 306, 306, 322, 328, 347, 396], "q = (0, 1/2, 1)": [59, 60, 74, 77, 87, 105, 116, 120, 164, 165, 194, 239, 277, 278, 279, 280, 282, 286, 298, 308, 313, 317, 325, 339], "q = (1/2, 0, 1/2)": [63, 68, 77, 79, 85, 96, 114, 116, 166, 168, 193, 239, 277, 278, 280, 280, 281, 286, 298, 309, 314, 318, 323, 339]}, "dispersion_cm-1": {"(ζ, 0, 0)": {"ζ = 0": [0, 0, 0, 44, 44, 46, 46, 70, 70, 118, 133, 202, 281, 281, 282, 282, 283, 288, 296, 306, 318, 335, 369, 375], "ζ = 3/8*": [59, 64, 72, 77, 79, 89, 111, 125, 152, 164, 188, 223, 277, 278, 280, 282, 282, 283, 300, 304, 313, 325, 331, 346], "ζ = 3/4*": [43, 45, 61, 62, 66, 98, 103, 112, 125, 143, 166, 196, 278, 279, 281, 282, 283, 286, 302, 304, 313, 326, 348, 361], "ζ = 9/8*": [32, 34, 37, 58, 58, 67, 72, 80, 90, 105, 152, 194, 280, 281, 282, 283, 283, 286, 301, 305, 317, 330, 358, 378], "ζ = 3/2": [59, 60, 74, 77, 87, 105, 116, 120, 164, 165, 194, 239, 277, 278, 279, 280, 282, 286, 298, 308, 313, 317, 325, 339]}, "(ζ, ζ, 0)": {"ζ = 0": [0, 0, 0, 44, 44, 46, 46, 70, 70, 118, 133, 202, 281, 281, 282, 282, 283, 288, 296, 306, 318, 335, 369, 375], "ζ = 1/6*": [48, 68, 69, 82, 84, 88, 111, 117, 127, 151, 169, 199, 278, 279, 280, 283, 284, 292, 295, 303, 315, 326, 342, 353], "ζ = 1/4*": [63, 73, 79, 102, 105, 109, 116, 150, 152, 167, 184, 221, 276, 276, 278, 287, 288, 290, 296, 305, 311, 314, 317, 336], "ζ = 1/3*": [73, 76, 84, 98, 116, 119, 124, 156, 160, 184, 187, 231, 275, 276, 276, 281, 294, 295, 298, 300, 301, 303, 313, 332], "ζ = 1/2": [59, 60, 74, 77, 87, 105, 116, 120, 164, 165, 194, 239, 277, 278, 279, 280, 282, 286, 298, 308, 313, 317, 325, 339]}, "(0, 0, ζ)": {"ζ = 0": [0, 0, 0, 44, 44, 46, 46, 70, 70, 118, 133, 202, 281, 281, 282, 282, 283, 283, 306, 306, 316, 335, 344, 396], "ζ = 3/8*": [7, 7, 17, 41, 41, 48, 48, 70, 70, 110, 140, 202, 281, 281, 282, 282, 283, 283, 306, 306, 317, 334, 344, 396], "ζ = 3/4*": [14, 14, 34, 37, 37, 50, 50, 70, 70, 97, 149, 200, 281, 281, 282, 282, 283, 283, 306, 306, 318, 332, 345, 396], "ζ = 9/8*": [20, 20, 32, 32, 50, 51, 51, 70, 70, 83, 156, 197, 281, 281, 282, 282, 283, 283, 306, 306, 321, 329, 346, 396], "ζ = 3/2": [26, 26, 27, 27, 52, 52, 63, 70, 70, 70, 158, 196, 281, 281, 282, 282, 283, 283, 306, 306, 322, 328, 347, 396]}}, "density_of_states": {"bin_width_cm-1": 20, "percent_of_modes": [0, 1, 5, 10, 8, 7, 3, 5, 4, 4, 1, 2, 0, 10, 18, 12, 6, 3, 1, 0]}, "mean_frequency_cm-1": 207, "mean_frequency_by_element_cm-1": {"Mg": 255, "Se": 136, "S": 226}, "debye_temperature_of_the_mean_frequency_K": 397, "widest_gap_cm-1": 36, "branch_groups": [{"branches": 12, "range_cm-1": [0, 239], "kinetic_energy_percent": {"Se": 62, "Mg": 24, "S": 14}}, {"branches": 12, "range_cm-1": [275, 396], "kinetic_energy_percent": {"Mg": 76, "Se": 13, "S": 11}}], "zero_point_energy_meV_per_atom": 38.5, "vibrational_free_energy_meV_per_atom": {"50 K": 38, "100 K": 34, "200 K": 18, "298 K": -9, "600 K": -133, "1000 K": -355}, "vibrational_entropy_J_per_K_mol_atoms": {"50 K": 3.5, "100 K": 10.1, "200 K": 21.8, "298 K": 30.4, "600 K": 46.9, "1000 K": 59.5}, "isochoric_heat_capacity_J_per_K_mol_atoms": {"50 K": 6.2, "100 K": 13.1, "200 K": 20.3, "298 K": 22.6, "600 K": 24.3, "1000 K": 24.7}, "isochoric_specific_heat_at_298_K_J_per_g_K": 0.494, "mean_on_site_force_constant_N_per_m": {"Mg": 104, "Se": 116, "S": 113}, "rms_displacement_along_one_axis_at_298_K_Å": {"Mg": 0.122, "Se": 0.116, "S": 0.11}, "rms_displacement_along_one_axis_at_0_K_Å": {"Mg": 0.06, "Se": 0.047, "S": 0.055}, "rms_displacement_by_axis_at_298_K_Å": {"Mg": {"c": 0.123, "perpendicular to c": 0.122}, "Se": {"c": 0.116, "perpendicular to c": 0.116}, "S": {"c": 0.112, "perpendicular to c": 0.11}}}, "structure": {"cell": {"a": 4.14, "c": 40.621}, "sites": [["Mg", "3a", 0, 0, 0], ["Mg", "3a", 0, 0, 0.2483], ["Mg", "3a", 0, 0, 0.4965], ["Mg", "3a", 0, 0, 0.7447], ["Se", "3a", 0, 0, 0.1851], ["Se", "3a", 0, 0, 0.4334], ["Se", "3a", 0, 0, 0.9368], ["S", "3a", 0, 0, 0.6845]], "relaxed_in": "r²SCAN+rVV10", "starting_structure": "a calculated one from the Materials Project"}, "ground_state": {"method": "r²SCAN+rVV10", "program": "dft", "energy_above_hull_meV_per_atom": 39, "magnetic_order": "none"}, "notes_on_the_results": {"notes": ["For the interpolation, each force constant, apart from the dipoles' part, which is summed by Ewald's method, is shared among its pair's periodic images, with weights that fall as the seventh power of their distance, and the shares are then adjusted to meet Born and Huang's conditions of rotational invariance and zero stress. That leaves the modes at the superlattice's own wavevectors as they were calculated.", "The zone's boundary is listed only where a wave doubles the cell. The softest mode there has 75% of its kinetic energy on Se and 24% on Mg, and moves the atoms mostly perpendicular to c.", "The dispersion's lines are in the reciprocal axes of the conventional cell, and run from Γ up to the wave that doubles the primitive cell. A point with * is interpolated, which is least sure for the lowest branches, and can make a real mode imaginary, or an imaginary one real. At ζ = 0 the longitudinal modes have their shift for that direction. On a superlattice under 10 Å across, a low mode with * can be off by half or more, as one was in our test of HfVGe.", "The remaining notes are on the crystal's structure and ground state.", "Another structure of this formula, one from Alexandria in space group Pmn2_1, lies 11 meV per atom below the crystal."]}, "run_times": {"this_property": ["r²SCAN+rVV10 single point, 17 runs (8 atoms, 128 k-points): 17 to 50 s each on 4 vCPUs (AMD EPYC), summing to 10 min.", "r²SCAN+rVV10 single point, 40 runs (16 atoms, 64 k-points): 7 to 21 s each on 16 vCPUs (AMD EPYC), summing to 8.8 min.", "r²SCAN DFPT permittivity and Born charges with their ground state (8 atoms, 64 k-points, further k-points of its own for the field's response): 38 s on 4 vCPUs (Intel Xeon 6975P-C).", "phonopy, phonon spectrum and thermal properties from given force constants (8 atoms): 2 s on 4 vCPUs (Intel Xeon).", "phonopy, phonon spectrum and thermal properties from given force constants (8 atoms): 10 s on 1 vCPU (Intel Xeon).", "phonopy, phonon density of states from given force constants (8 atoms): 4 s on 1 vCPU (Intel Xeon).", "phonopy, phonon dispersion from given force constants (8 atoms): 1 s on 1 vCPU (Intel Xeon).", "Together these used 3.1 vCPU-hours."]}}